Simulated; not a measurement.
{"formula": "Sr3Ga2O6", "space_group": "I4/mmm", "property": "point defect", "of": {"defect": "F on O's site", "site": ["O", "8g", 0, 0.5, 0.0845]}, "method": {"name": "HSE06 supercell at one k-point, with the atoms held where r²SCAN left them after a search in PBEsol, and corrected for its size", "program": "VASP 6.6.1, with our DFT code for the band gap and the permittivities, and pydefect 0.10.1 for the correction", "known_error": "Twenty donors' levels were 0.13 eV from measured ones on average, but the eight deeper than 0.1 eV were 0.3 off and the worst 1.2."}, "notes": ["Only the nearest neighbours are listed, so longer bonds may be left out.", "The remaining notes are on the crystal's structure and ground state.", "The gap in r²SCAN is typically 20 to 30% too narrow, by our tests."], "caution": "Some of these results are doubtful; see the notes after them.", "values": {"host_band_gap_eV": 2.85, "stable_charges": [1, 0], "transition_levels": [{"charges": "+1/0", "above_valence_band_eV": 2.83, "below_conduction_band_eV": 0.02, "kind": "shallow donor"}]}, "structure": {"cell": {"a": 3.851, "c": 20.169}, "sites": [["Sr", "2a", 0, 0, 0], ["Sr", "4e", 0, 0, 0.1816], ["Ga", "4e", 0, 0, 0.3962], ["O", "4e", 0, 0, 0.3037], ["O", "8g", 0, 0.5, 0.0845]], "relaxed_in": "r²SCAN", "starting_structure": "a calculated one from the Open Quantum Materials Database"}, "ground_state": {"method": "r²SCAN", "program": "our DFT code", "energy_above_hull_meV_per_atom": 16, "magnetic_order": "none"}, "notes_on_the_results": {"notes": ["Charges from +1 to −1 were calculated, in a supercell of 99 atoms whose images lie 11.6 Å apart. There, at one mean-value k-point, away from Γ, VASP relaxed ten defect structures with PBEsol, and then, with r²SCAN, the best at each charge that the defect held. A relaxation stops, often at its first step in the second functional, once it is predicted to gain under 4 meV more in the first or 8 meV in the second, and that gain is counted. One that runs out of steps may have up to 50 meV left. The size correction (after Kumagai and Oba) uses a static permittivity of 11.2 to 17.3 by axis. Of two sites it is on the one that is lowest at a charge of +1, by 0.12 eV in PBEsol. Its other charges were started only there, and on another site its levels may differ.", "VASP then ran HSE06 on two of the defect's structures and on the perfect cell, with the atoms held. Those are the states that were stable in r²SCAN or might become so, and the hybrid hasn't tested any other charge. The valence-band top is the perfect cell's highest level, moved by r²SCAN's step from its k-point to the true top, and the gap of 2.8 eV is HSE06's by our DFT code.", "As the Fermi level rises through the gap, the defect's charge goes from +1 to 0. (+1/0) is shallow: no deeper state of its electron was found, and a hydrogen-like model with a calculated band mass of 0.39 free-electron masses binds it by roughly 0.024 eV. No negative state was found to be stable in the gap.", "Counting from the valence-band top, the study from r²SCAN's energies, in the same gap, has (+1/0) shallow, about 0.024 eV from the conduction-band bottom by a hydrogen-like model.", "At a charge of +1, it has 2 Ga at 2.13 Å and 4 Sr at 2.61 to 2.80 Å, where O had 2 Ga at 1.96 Å and 4 Sr at 2.57 to 2.75 Å.", "In HSE06 some of the charge is in a band at a charge of 0, so that state is left out.", "At a charge of −1 the extra electrons spread widely from each of the search's usual starting structures that settled in PBEsol, whose conduction band lies too low. So three distorted starting structures were relaxed again at a k-point where that band lies 0.78 eV higher. The lowest structure that kept those electrons localised gave no such state back at the usual k-point, with its atoms held. A DX centre isn't ruled out.", "These further numbers aren't settled. A state at a charge of 0 isn't counted, since some of the charge is in a band. If it is counted, then by HSE06's own states, at +1 and 0, (+1/0) lies 0.14 eV inside the conduction band. The energy of so spread an electron depends on the cell. At its one k-point, the perfect crystal's lowest empty level lies 0.38 eV above the conduction-band bottom, and the electron gains up to 0.10 eV by exchange with itself.", "A shallow level's depth isn't the hybrid's own, since the model takes its mass and permittivity from the study in r²SCAN. HSE06 often makes so wide a gap too narrow, by a few tenths of an eV or, in the widest, by over 2 eV, so levels may lie further from one edge or both than is given, and one just inside the true gap may be missed."]}, "run_times": {"this_property": ["Our DFT code, r²SCAN single point (11 atoms, 72 k-points): 7 s on 4 vCPUs (AMD EPYC).", "Our DFT code, HSE06 single point with band energies (11 atoms, 72 k-points, bands at 1 k-point): 27 s on 16 vCPUs (AMD EPYC).", "Our DFT code, r²SCAN single point with band energies (11 atoms, 144 k-points, bands at 4 k-points): 6 s on 4 vCPUs (AMD EPYC).", "Our DFT code, r²SCAN DFPT Γ-point phonons, permittivity and Born charges with their ground state (11 atoms, 100 k-points, further k-points of its own for the field's response): 22 s on 16 vCPUs (AMD EPYC).", "pydefect, finite-size charge corrections, 11 runs: 2 to 3 s each on 4 vCPUs, summing to 24 s.", "Its runs, timed or not, include those on the perfect crystal, and the semilocal search for the defect's structures."]}}